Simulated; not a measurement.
{"formula": "YZrCo4", "space_group": "F-43m", "property": "optical response and colour of a metal", "method": {"name": "r²SCAN", "program": "dft", "known_error": "In our tests on 21 metals, its reflectance near 633 nm missed the measured one by 4 percentage points in the median, but by 19 to 28 in copper, TiN and AuAl₂, and in an earlier test by 38 in VN."}, "notes": ["The spectrum is that of independent particles, without local fields or spin–orbit coupling. The free electrons' damping isn't calculated, but taken as 0.1 eV. The transitions between bands are smeared by 0.1 eV, and their lifetimes, which would smooth peaks and dips, are left out.", "A reflectance is a flat surface's at normal incidence, and the colour is that of its mirror reflection in daylight. They and ε are means over polarisations. The film is free-standing and has that mean ε, and the sunlight is AM1.5G. The sphere is far smaller than the wavelength, and a value for a range is a mean over photon energy.", "These are the figures of the magnetic order that is given, and can change much with that order. The plasma energy and colour can be far off if the moments are false.", "The lowest plasmon is taken as the first energy at which ε₁ rises through zero with an ε₂ under 2, or under 5 if that zero is sharp. The strongest peak of energy loss can lie far higher. Over 8 eV ε₁ often grazes zero, so the plasmon can be many eV wide, and another zero could have counted. Its energy hasn't been tested against measurement.", "The remaining notes are on the crystal's structure and ground state.", "r²SCAN puts the magnetic metals Cr, Fe and Co too low in energy beside many of their compounds, so one that has been made can seem unstable, most of all where that element is among its competing phases.", "r²SCAN can give a metal moments that are too large, or that the real one lacks, and can choose the wrong order."], "values": {"unscreened_plasma_energy_of_free_electrons_eV": 3.35, "lowest_plasmon_eV": 14.75, "interband_onset_eV": null, "reflectance_percent": {"450 nm": 61, "550 nm": 61, "633 nm": 59, "650 nm": 59}, "permittivity_at_633_nm": {"ε1": 2.1, "ε2": 31}, "interband_ε2": {"0.5 eV": 44, "0.75 eV": 43, "1 eV": 54, "1.25 eV": 39, "1.5 eV": 39, "2 eV": 31, "3 eV": 19, "5 eV": 6.2}, "colour_CIELAB": {"L*": 82, "a*": -1, "b*": -1, "C*": 1}, "sunlight_absorbed_by_an_opaque_piece_percent": 38, "daylight_through_a_10_nm_film_percent": 14, "absorption_of_a_small_sphere_in_water_um2_per_um3": {"400 to 700 nm": 11, "700 to 1350 nm": 3.4}, "mean_interband_ε2_from_800_to_2500_nm": 44}, "structure": {"cell": {"a": 7.047}, "sites": [["Y", "4a", 0, 0, 0], ["Zr", "4c", 0.25, 0.25, 0.25], ["Co", "16e", 0.6247, 0.6247, 0.6247]], "relaxed_in": "r²SCAN", "starting_structure": "a calculated one from the Alexandria database"}, "ground_state": {"method": "r²SCAN", "program": "dft", "energy_above_hull_meV_per_atom": 77, "magnetic_order": "ferrimagnetic"}, "notes_on_the_results": {"notes": ["The mean ε₁ first rises through zero at 0.44 eV, but with an ε₂ of 57 that is too damped to count as a plasmon. The lowest zero that is sharp, or has little loss, is the plasmon at 14.75 eV.", "Up to 8 eV, the mean ε₂ of the transitions between bands has a local peak of 54 at 1.0 eV. It is already over 1 at 0.3 eV, the lowest energy that is looked at, so no onset is given. A clear window, in which it stays under 1 just above the plasmon, is looked for only where the plasmon lies under 5 eV.", "The absorption of a small sphere of it in water has no strong, clear peak between 0.5 and 5 eV, but rises to 86 μm² per μm³ by 5 eV. The sphere's plasmon needs ε₁ near −3.5 and a small ε₂."]}, "run_times": {"this_property": ["r²SCAN single point with independent-particle optics (6 atoms, 1,024 k-points, 108 bands, k·p interpolation between the k-points, spin-polarised): 80 s on 4 vCPUs (AMD EPYC)."]}}